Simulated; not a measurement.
{"formula": "Cu4Au3Ge", "space_group": "P4/mmm", "property": "relaxed structure and formation energy", "method": {"name": "r²SCAN", "program": "dft", "known_error": "On alloys and other crystals with few anions or none in our tests, it missed measured formation enthalpies by 0.05 eV per atom and volumes by 1.5% on average. Its competing phases and elements may have used any of our builds. Put on one zero, their energies agreed within 0.13 meV per atom in nine of ten, but about one magnetic run in fifty ended in another state."}, "notes": ["A learned potential took the relaxation's first steps, and DFT finished it. No distortion of lower symmetry was looked for, except any that an order of spins or orbitals brings, so the crystal may be unstable against one.", "The values with spin–orbit coupling rest on a further run, with no atom moved. All the others leave it out.", "The hull is built from a list of measured and predicted phases of these elements, in the same method. Most of those were relaxed by a learned potential and then loosely by DFT, which in a few left the potential's cell as it was.", "In our tests the cohesive energies of 22 transition metals missed by 0.4 eV per atom on average, and a compound carries its elements' errors in proportion.", "The states at the Fermi level are averaged over about 0.1 eV.", "A label such as Cu1 counts that element's sites, in the structure's order.", "The formation energy is relative to fcc Cu, fcc Au and diamond Ge.", "Our list of phases has no other structure of this formula, so none was compared."], "caution": "Some of these results are doubtful; see the notes after them.", "values": {"formation_energy_eV_per_atom": 0.013, "energy_above_hull_meV_per_atom": 57, "cohesive_energy_eV_per_atom": 3.7, "band_gap_eV": 0.0, "states_at_fermi_level_per_eV_per_atom": 0.29, "unenhanced_sommerfeld_coefficient_mJ_per_K2_per_mol_of_atoms": 0.67, "density_g_per_cm3": 13.23, "volume_Å3_per_atom": 14.4, "magnetic_order": "none", "formation_energy_with_spin_orbit_eV_per_atom": 0.004, "band_gap_with_spin_orbit_eV": 0.0, "states_at_fermi_level_with_spin_orbit_per_eV_per_atom": 0.29, "dimensions_of_bonding": 3, "is_polar": false, "nearest_neighbours_Å": {"Cu–Cu": 2.6, "Cu–Ge": 2.61, "Cu–Au": 2.67}, "neighbours": {"Cu1": "8 Au (4 at 2.67 and 4 at 2.68 Å) and 2 Cu at 2.86 and 2.89 Å", "Cu2": "2 Cu at 2.60 and 2.89 Å, 4 Ge at 2.61 Å and 4 Au at 2.70 Å", "Au1": "8 Cu at 2.68 Å and 2 Au at 2.85 Å", "Au2": "8 Cu (4 at 2.67 and 4 at 2.70 Å), 1 Ge at 2.77 Å and 1 Au at 2.85 Å", "Ge": "8 Cu at 2.61 Å and 2 Au at 2.77 Å"}, "shortest_distances_of_other_pairs_Å": {"Ge–Ge": 3.2}, "lowest_mixture_of_other_formulas": [{"formula": "CuAu", "space_group": "P4/mmm", "share_of_atoms": 0.625, "formation_energy_eV_per_atom": -0.055, "structure_is_from": "the Materials Project"}, {"formula": "Cu3Au", "space_group": "Pm-3m", "share_of_atoms": 0.25, "formation_energy_eV_per_atom": -0.041, "structure_is_from": "the Materials Project"}, {"formula": "Ge", "share_of_atoms": 0.125}], "energy_above_that_mixture_meV_per_atom": 57}, "structure": {"cell": {"a": 3.202, "c": 11.239}, "sites": [["Cu", "2g", 0, 0, 0.1274], ["Cu", "2g", 0, 0, 0.3841], ["Au", "1c", 0.5, 0.5, 0], ["Au", "2h", 0.5, 0.5, 0.2539], ["Ge", "1d", 0.5, 0.5, 0.5]], "relaxed_in": "r²SCAN", "before_relaxation": {"source": "a calculated one from the Alexandria database", "space_group": "P4/mmm", "cell": {"a": 3.251, "c": 11.323}, "sites": [["Cu", "2g", 0, 0, 0.1274], ["Cu", "2g", 0, 0, 0.3834], ["Au", "1c", 0.5, 0.5, 0], ["Au", "2h", 0.5, 0.5, 0.2541], ["Ge", "1d", 0.5, 0.5, 0.5]]}}, "notes_on_the_results": {"notes": ["In a separate calculation of its elastic constants at 0 K, a strain lowered the structure's energy, so it came out mechanically unstable. These values are for it undistorted.", "No lower state came from starting with parallel spins."]}, "run_times": {"relaxation_and_ground_state": ["The learned potential PET-MAD, first guess at the structure, which DFT may not use (8 atoms): 12 s on 4 vCPUs (AMD EPYC).", "r²SCAN single point, 5 runs (8 atoms): from 6 s (72 k-points, spin-polarised) to 13 s (726 k-points) on 4 vCPUs, summing to 47 s.", "r²SCAN relaxation (8 atoms, 324 k-points, 7 steps): 21 s on 4 vCPUs (AMD EPYC).", "r²SCAN single point with band energies (8 atoms, 392 k-points, bands at 198 k-points): 24 s on 4 vCPUs (Intel Xeon).", "r²SCAN single point with density of states (8 atoms, 243 k-points, 1,944-point k-mesh for the density of states): 12 s on 4 vCPUs (AMD EPYC).", "r²SCAN+SOC single point with density of states (8 atoms, 243 k-points, 1,944-point k-mesh for the density of states): 29 s on 16 vCPUs (AMD EPYC).", "Together these used 15 vCPU-minutes."]}}